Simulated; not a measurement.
{"material": "amorphous Ga₇Te₇₈Se₁₅", "family": "infrared chalcogenide glasses", "design": {"base": "Te", "second": "Ga", "second_percent": 7, "third": "Se", "third_percent": 15, "fourth": null, "fourth_percent": 0}, "nominal_atomic_percent": {"Ga": 7.0, "Se": 15.0, "Te": 78.0}, "method": "One cell of this glass. A learned potential (a NEP) made a melt of about 100 atoms at 1400 K. The DFT code then cooled it on r²SCAN+rVV10's own forces, from 1200 to 300 K at 14 K/ps under 0.3 GPa, at Γ, with large-core PAW datasets, a cutoff of 300 eV, a smearing of 0.15 eV, steps of 10 fs and a loose convergence of the electrons. It then relaxed the atoms and the volume at 0 K, with its usual datasets. One cell's values scatter about the glass's. The load was chosen to bring six trial glasses near their measured densities when a learned potential cooled them. So fast a quench leaves more disorder than a real glass has, and the composition may really crystallise or unmix. The DFT code calculated the cells in r²SCAN+rVV10 at Γ, without spin. A cell counts as relaxed if no force is over 0.15 eV/Å. A learned potential proposes how the ions follow a strain or a field, and directions in which it slides are pinned. That can leave one cell's modulus a fifth too high. The moduli are Voigt's averages, an upper bound. Neighbours are counted within 0.4 Å of the sum of their covalent radii but not across four-membered rings, and their means are over the atoms. The mean bond length averages each kind of bond's median. The formation energy is from the elements' crystals, in the same build and at the same cutoff but on their own k-meshes, with no correction. The electrons' responses are plain r²SCAN's. ε∞ and the Born charges are by perturbation theory, on a shifted 2×2×2 mesh. The spectrum is the DFT code's, of independent electrons on a 2×2×2 mesh, with the empty bands raised by HSE06's shift. Tauc's line is fitted where α is 100,000 to 400,000 per cm. The index is at 1550 nm, from that spectrum alone. The index leaves out the defects' absorption, below the Tauc gap or under 0.25 eV in r²SCAN. From that cut up to the foot of the range of Tauc's fit, or to 0.2 eV above the cut if that is higher, ε₂ is capped by a curve of Tauc's form, (1 − cut/E)², which is scaled to meet the spectrum there, so that ε₂ falls to zero with no step. That shape is a choice. The cut, and the share of ε₂ that the cap keeps, are the whole glass's. A nearly gapless cell's index can be a fifth from the others'. In plain r²SCAN this cell's gap is 0.83 eV at Γ, but 0.64 eV on the spectrum's mesh, so a gap at Γ overstates its band gap.", "check_against_measurements": "None of these values has been checked against measurements.", "atoms_in_the_cell": {"Ga": 8, "Se": 15, "Te": 79}, "density_g_per_cm3": 5.393, "youngs_modulus_gpa": null, "mean_coordination": 2.392, "mean_bond_length_angstrom": 2.705, "formation_energy_ev_per_atom": -0.007, "refractive_index": 3.932, "tauc_gap_ev": 0.867, "bulk_modulus_gpa": null, "shear_modulus_gpa": null, "electronic_dielectric_constant": 13.932, "hse06_gap_between_levels_at_gamma_ev": 1.143, "failures": [], "structure_relaxed_by_dft": {"cubic_cell_side_angstrom": 15.383, "positions_angstrom": {"Ga": [[4.941, 2.955, 6.574], [9.152, 0.245, 14.812], [7.858, 3.572, 7.969], [1.98, 1.168, 0.303], [5.531, 5.467, 13.559], [12.413, 4.806, 4.956], [9.062, 4.164, 13.439], [8.13, 1.275, 11.457]], "Se": [[2.419, 14.854, 1.904], [6.228, 4.942, 6.937], [11.828, 15.356, 1.934], [1.674, 1.356, 7.436], [7.439, 13.306, 5.751], [9.576, 5.424, 0.014], [6.551, 10.779, 13.134], [7.847, 2.03, 13.751], [13.298, 5.483, 7.067], [14.974, 14.097, 10.443], [4.349, 11.407, 13.688], [11.972, 2.41, 5.103], [4.563, 7.665, 13.304], [0.041, 2.561, 0.607], [7.416, 5.267, 12.048]], "Te": [[14.618, 1.288, 10.58], [11.465, 12.0, 9.95], [2.439, 1.256, 3.764], [12.384, 7.096, 10.56], [15.354, 5.21, 10.467], [14.437, 9.149, 7.31], [5.552, 7.94, 1.188], [13.096, 11.693, 0.583], [7.598, 10.408, 2.802], [3.544, 3.831, 13.185], [8.2, 4.27, 4.051], [9.647, 3.369, 1.83], [0.214, 6.631, 7.093], [11.701, 9.897, 13.194], [1.846, 8.519, 1.496], [15.096, 11.143, 4.334], [1.907, 11.931, 7.77], [8.001, 10.871, 8.875], [1.027, 6.479, 15.091], [2.653, 1.225, 9.776], [14.06, 9.214, 10.055], [14.152, 1.9, 8.002], [1.301, 0.35, 13.31], [13.285, 5.363, 2.561], [4.408, 2.142, 15.229], [11.25, 3.94, 12.012], [10.024, 6.145, 5.095], [9.78, 0.671, 3.36], [3.904, 6.013, 4.445], [10.629, 0.909, 10.702], [14.141, 13.169, 2.705], [14.823, 14.028, 14.533], [12.11, 11.614, 7.144], [4.097, 4.064, 2.067], [9.702, 14.028, 9.245], [0.247, 3.89, 2.803], [15.168, 14.055, 5.81], [5.854, 8.138, 3.926], [2.445, 3.606, 6.346], [15.095, 1.425, 4.439], [12.721, 5.014, 14.129], [4.602, 15.119, 12.574], [4.073, 6.11, 9.443], [3.454, 12.749, 11.733], [6.456, 2.992, 10.284], [6.119, 8.774, 11.594], [8.074, 1.206, 6.778], [3.258, 13.264, 5.757], [7.08, 14.247, 11.404], [8.851, 8.909, 7.102], [13.331, 13.089, 12.072], [1.09, 11.804, 15.255], [3.684, 10.342, 9.2], [7.918, 14.942, 1.646], [14.358, 8.198, 14.033], [9.133, 11.711, 4.843], [12.386, 14.061, 6.095], [5.923, 11.941, 7.414], [10.229, 7.77, 2.749], [10.141, 4.699, 8.394], [15.114, 4.139, 13.044], [9.845, 9.71, 15.208], [6.16, 1.541, 4.735], [1.416, 7.421, 4.032], [5.497, 12.209, 2.387], [3.21, 11.4, 3.655], [2.237, 6.616, 11.421], [6.373, 5.304, 0.822], [5.239, 1.022, 8.522], [3.529, 8.025, 7.515], [10.323, 12.292, 0.816], [11.833, 9.501, 4.122], [8.904, 13.362, 13.523], [0.755, 10.121, 13.125], [8.367, 7.016, 9.111], [9.97, 8.314, 11.21], [11.256, 2.012, 7.608], [14.312, 8.909, 2.804], [11.532, 1.276, 15.138]]}}, "notes_on_the_results": {"why_null": "Values of youngs_modulus_gpa, bulk_modulus_gpa and shear_modulus_gpa that aren't known to be sound are left out."}, "run_times": ["melt and quench on a learned NEP in LAMMPS, and an anneal on PET-MAD-S 1.6, of which only 4 hot melts are used here, 6 runs (97 to 102 atoms): 1,160 to 1,408 s each on 4 vCPUs (AMD EPYC).", "r²SCAN+rVV10 dynamics in the DFT code, for one of a quench's four stages, 16 runs (97 to 102 atoms): 196 to 362 s each on one H100.", "r²SCAN+rVV10 relaxation, 4 runs (97 to 102 atoms): 290 to 588 s each on 8 vCPUs (Intel Xeon).", "r²SCAN optical spectrum and HSE06 levels in the DFT code, 4 runs (97 to 102 atoms): 116 to 387 s each on 16 vCPUs (AMD EPYC, Intel Xeon).", "r²SCAN+rVV10 elastic constants in the DFT code, with the ions' moves proposed by the learned potential PET-MAD-S 1.6, 4 runs (97 to 102 atoms): 462 to 676 s each on 16 vCPUs (Intel Xeon).", "r²SCAN response to a field in the DFT code (102 atoms): 42 s on one H100.", "r²SCAN+rVV10 force constants in the DFT code, along moves proposed by the learned potential PET-MAD-S 1.6 (102 atoms): 164 s on 16 vCPUs (AMD EPYC)."]}